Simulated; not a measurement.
{"formula": "Sr3IrSb3", "space_group": "C2/m", "property": "Bader charges", "method": {"name": "r²SCAN+rVV10, with Bader's analysis of the density", "program": "our DFT code", "known_error": "In our tests on over 100 crystals, our DFT code's and VASP's mean charges of an element differed by 0.01 e in the median, and by about 0.3 e at most, in perchlorates, where our DFT code's match a calculation with all the electrons."}, "notes": ["Sites are numbered by element in the order of the structure's list, and are given only where an element's atoms differ by 0.05 e or more.", "A Bader charge is not an oxidation state: in a salt it's usually smaller, and in an alloy it also counts how the atoms share the space.", "Our own script averages the atoms' charges, and gives any maximum of the density on a bond between two like atoms of a non-metal or metalloid to those atoms.", "Electrons between the atoms, as in an electride, count as an atom's unless the density has a maximum there.", "The values leave out spin–orbit coupling."], "structure": {"cell": {"a": 12.02, "b": 4.514, "c": 16.343, "beta": 107.89}, "sites": [["Sr", "4i", 0.027, 0, 0.2395], ["Sr", "4i", 0.1807, 0, 0.0829], ["Sr", "4i", 0.3889, 0, 0.3934], ["Ir", "4i", 0.3234, 0, 0.6054], ["Sb", "4i", 0.1365, 0, 0.4598], ["Sb", "4i", 0.2497, 0, 0.7437], ["Sb", "4i", 0.4472, 0, 0.0675]], "relaxed_in": "r²SCAN+rVV10", "starting_structure": "a calculated one from the Alexandria database"}, "values": {"mean_charges_e": {"Sr": 1.37, "Ir": -1.31, "Sb": -0.93}, "charges_of_unlike_sites_e": {"Sb1": -0.12, "Sb2": -1.32, "Sb3": -1.35}, "mean_basin_volumes_Å3": {"Sr": 20.6, "Ir": 29.1, "Sb": 40.0}}, "ground_state": {"method": "r²SCAN+rVV10", "program": "our DFT code", "energy_above_hull_meV_per_atom": 106, "magnetic_order": "none"}, "run_times": {"this_property": ["Our DFT code, r²SCAN+rVV10 single point with Bader charges (14 atoms, 225 k-points): 44 s on 16 vCPUs (Intel Xeon)."]}}